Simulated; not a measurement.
{"formula": "RbVP2S7", "space_group": "C2", "property": "surface energy and band edges", "of": {"face": "(0 2 1)", "terminations": ["half a plane of S, with S at 1.00 Å, S at 1.36 Å and P at 1.49 Å beneath it as cut", "half a plane of S, with S at 0.38 Å and VS at 0.95 Å beneath it as cut"]}, "method": {"name": "r²SCAN+rVV10 on a slab", "program": "dft"}, "notes": ["The cut leaves half of one plane on each side, and a face that ends in a whole plane can have very different values.", "The cut breaks 7.3 Rb–S (3.43 to 4.13 Å), 2.2 P–S (2.01 Å) and 2.2 V–S (2.47 Å) bonds per nm², for the two new faces together.", "The slab's two sides differ, so its energy and stress are their means, and any pair of numbers is in the order of the terminations.", "The slab is bare and stoichiometric. A learned potential (PET-OMat) chose its cut.", "The remaining notes are on the crystal's structure and ground state.", "Without a U, the gap in r²SCAN+rVV10 of a compound with moments on an open d shell can be several times too narrow.", "r²SCAN+rVV10 can choose the wrong magnetic order, or give one to a crystal that really has none."], "caution": "Some of these results are doubtful; see the notes after them.", "structure": {"cell": {"a": 8.589, "b": 9.572, "c": 6.431, "beta": 97.83}, "sites": [["Rb", "2a", 0, 0, 0], ["V", "2b", 0, 0.3837, 0.5], ["P", "4c", 0.198, 0.7398, 0.5851], ["S", "2b", 0, 0.875, 0.5], ["S", "4c", 0.1322, 0.5672, 0.7286], ["S", "4c", 0.1602, 0.3589, 0.2116], ["S", "4c", 0.1915, 0.221, 0.6732]], "relaxed_in": "r²SCAN+rVV10", "starting_structure": "a calculated one from the Materials Project", "slab": {"atoms": 110, "thickness_A": 19.1, "surface_cell": {"a": 8.59, "b": 16.03, "gamma": 83.7}}}, "values": {"mean_surface_energy_J_per_m2": null, "ionisation_energy_eV": null, "electron_affinity_eV": null}, "ground_state": {"method": "r²SCAN+rVV10", "program": "dft", "energy_above_hull_meV_per_atom": 0, "magnetic_order": "antiferromagnetic"}, "notes_on_the_results": {"notes": ["As cut, the slab has an electric field inside, from a polar cut or from charge that passes between its sides, and it wasn't relaxed. Another termination of this face needn't have one. Such a field tilts a slab's levels, and makes its energy depend on its thickness. So its figures are unreliable, and none is given as a value."], "on_the_method": {"known_error": "None applies, since it gives no value."}}, "run_times": {"this_property": ["The learned potential PET-OMat, first guess at the structure, which DFT may not use (22 atoms): 13 s on 4 vCPUs (Intel Xeon).", "The learned potential PET-OMat, screening and relaxations of candidate slabs, 4 runs (at most 96 atoms): from 1.7 min (1 face) to 7.9 min (14 faces) on 16 vCPUs (AMD EPYC), summing to 14 min.", "r²SCAN+rVV10 relaxation in a fixed cell, 10 runs (spin-polarised, cell with vacuum): from 2.3 min (44 atoms, 9 k-points, 7 steps) to 8.9 min (66 atoms, 9 k-points, 8 steps) on 16 vCPUs, summing to 48 min.", "r²SCAN+rVV10 relaxation in a fixed cell, 2 runs (110 atoms, 16 k-points, spin-polarised, cell with vacuum): 8.8 min (5 steps) and 15 min (9 steps) on 32 vCPUs (Intel Xeon).", "r²SCAN+rVV10 single point, 24 runs (spin-polarised): from 11 s (22 atoms, 63 k-points) to 26 min (110 atoms, 25 k-points, cell with vacuum) on 16 vCPUs, summing to 1.7 h.", "r²SCAN+rVV10 single point, 2 runs (110 atoms, 25 k-points, spin-polarised, cell with vacuum): 8.5 to 13 min each on 32 vCPUs (Intel Xeon).", "r²SCAN+rVV10 single point with band energies, 5 runs (spin-polarised): from 10 s (22 atoms, 16 k-points, bands at 1 k-point) to 7.0 min (66 atoms, 9 k-points, bands at 14 k-points, cell with vacuum) on 16 vCPUs (Intel Xeon), summing to 17 min.", "r²SCAN+rVV10 single point with band energies, 2 runs (110 atoms, 25 k-points, bands at 14 k-points, spin-polarised, cell with vacuum): 14 to 16 min each on 32 vCPUs (Intel Xeon).", "HSE06 single point with band energies (22 atoms, 16 k-points, bands at 1 k-point, spin-polarised): 51 s on 16 vCPUs (Intel Xeon).", "HSE06 single point, 5 runs (4 k-points, spin-polarised, cell with vacuum): from 3.9 min (44 atoms) to 20 min (66 atoms) on 16 vCPUs (Intel Xeon), summing to 52 min.", "Together these used 103 vCPU-hours.", "These runs were for 7 cuts of its faces together."]}}